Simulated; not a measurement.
{"property": "XPS core-level shifts at a defect", "host": "germanium", "formula": "Ge", "space_group": "Fd-3m", "defect": "Ir on a site of Ge", "symbol": "Ir_Ge(+1)", "charge": 1, "series": ["Core-level shifts of Ir in germanium", "Core-level shifts of the host's atoms around a guest on a site of Ge in germanium"], "method": "Every value is calculated by DFT, and not measured, in the plane-wave PAW program VASP 6.6.1. The cell has 216 sites, on the measured lattice (at 298 K, doi:10.1107/S0021889875010965), with one mean-value k-point, a cutoff of 410 eV, a finer grid for the density than usual and the PAW files Ge_GW and Ir. The Ge that gets a hole has Ge_d_GW instead, whose d shell is in the valence, both with the hole and without, but not in the relaxation or the table of atoms. The start is the lowest state of this charge in an earlier search of many sites, shapes and spins, in r²SCAN and HSE06. Its relaxation is in the meta-GGA r²SCAN, as a closed shell. That state's bonds, charges and core levels are used to choose at most three atoms, within 5.5 Å of the defect. On that structure, r²SCAN, the screened hybrid HSE06 and the GGA PBEsol give each one's binding energy as the difference of two total energies (ΔSCF), without and with a whole core hole. Its electron leaves the cell, the valence electrons relax, and the atoms and the other core electrons are held. The hole has no spin, and there is no spin–orbit coupling. Such an energy holds a constant of the PAW file, so only its shift is given, from a reference in the same supercell. Our own code aligns each cell with the perfect one by its far atoms' core levels, and takes out the potential of a charged defect's images, as Kumagai and Oba's point charges (Phys. Rev. B 89, 195205) in the crystal's calculated static permittivity. Bader charges are from critic2, with the smooth valence density summed in the whole density's basins, so they can differ from all-electron ones. The warm-ups start from neutral atoms' density, which in a charged cell draws a harmless warning from VASP's mixer (BRMIX).", "definitions": "A positive shift is to a higher binding energy. It's that between two peaks of one sample, with one Fermi level, in the limit of few defects. A defect that moves the Fermi level also moves all the peaks together, which isn't counted. A charged defect's own potential is counted, with no screening by free carriers or by a nearby defect of the other sign. The initial-state part is from the Kohn–Sham core level in the ground state, and the screening part is the rest, which is negative where the electrons screen the hole better than at the reference. The final state is the one that an SCF with a closed shell reached, and there are no satellites, widths or intensities. Few atoms lie beside a dilute defect, so a shift doesn't show that its peak could be seen. A small v is a vacancy.", "lab_check": "This method missed its lab check, whose mark was a mean miss of 25%. On 36 shifts of a host's atom with one or two known bonds changed, r²SCAN's mean miss was 0.63 eV, or 56% of the measured shifts' mean size (59% in HSE06 and 52% in PBEsol). Of the 34 that were measured at 0.3 eV or more, it gave 33 the right sign and 1 almost no shift, but it gave the smaller shift of Si–H in silicon the wrong sign. All are lines of O, C, Si, Ge or As, so no metal's line was checked, and none was measured at a lone defect in a bulk crystal. They are of the same bond at a surface, at an interface or in a film, where its strain, screening and charge differ. Our shift was too large in 13 of the 14 where our defect was charged (mostly O–H), and too small in 15 of the 22 where it was neutral. On 6 shifts between two forms of a guest, mostly in heavily doped or implanted samples, r²SCAN's mean miss was 2.55 eV (89%), with every sign right. Most of that miss is from two shifts in SiO₂ between forms of opposite charge, which it made about 2.5 times too large.", "known_error": "In our tests in r²SCAN, a cell about twice as large moved 35 shifts at 16 charged defects by a mean 0.02 eV (1.5% of their mean size) and at most 0.08, and 12 shifts at 6 neutral ones by a mean 0.04 eV (6%) and at most 0.15, at a deep defect in silicon. A cutoff of 600 eV with harder PAW files for the light elements moved 20 shifts by a mean 0.01 eV (0.7%). Like atoms' core levels in the perfect cells differ by up to 0.04 eV, and mostly by under 0.01, so a shift of under 0.1 eV means little. Searching 47 defects again, with three times the random moves, found a state that was over 0.1 eV lower at 5 of their 154 stable charges (3%), all in oxides.", "notes": ["Of the reference Ir_Ge(-1): In the search for starts, another spin was too close to this closed shell to tell which is lower.", "With one k-point, atoms that should be alike beside a deep defect in silicon can differ in their places and shifts, and the most shifted of them is the one given. This host's narrow gap probably gives it the same error.", "Ir's PAW file holds its 5s and 5p shells frozen. It wasn't tested, but in our tests on gas molecules such files made W's and Pt's 4f shifts 31 and 4% larger than all-electron ΔSCF's in PySCF."], "lines": [{"line": "Ir 4f", "atom": "Ir1", "which": "the defect's own Ir", "neighbours_in_r²SCAN": "4 Ge at 2.38 Å", "Bader_charge_in_r²SCAN_e": -0.69, "against": "the line of Ir_Ge(-1) in the same crystal", "note": "With the hole the lowest empty level lies only 0.17 eV in r²SCAN above the highest filled one, at this k-point. So some charge may have fallen towards that hole, or another final state may lie close by, and this shift is less sure. With the hole in the reference the far atoms feel only part of the charge that they do of a hole in the perfect crystal (48% in r²SCAN). So some charge may have fallen towards that hole, or another final state may lie close by, and this shift is less sure.", "shift_eV": {"r²SCAN": 0.73}, "no_value": {"HSE06": "With the core hole, the far atoms feel about half of the usual charge or less, by a rough test of ours. So unless a filled defect level is only polarised, the valence band may have given the defect much of an electron, leaving a hole spread over the cell, whose energy this cell can't give.", "PBEsol": "With the core hole, the far atoms feel about half of the usual charge or less, by a rough test of ours. So unless a filled defect level is only polarised, the valence band may have given the defect much of an electron, leaving a hole spread over the cell, whose energy this cell can't give."}, "parts_in_r²SCAN_eV": {"initial_state": 0.79, "screening": -0.06}, "alignment_and_images_included_in_r²SCAN_eV": 0.27, "reference_sites_in_r²SCAN": [{"neighbours": "4 Ge at 2.35 to 2.37 Å", "Bader_charge_e": -0.77}]}, {"line": "Ge 2p", "atom": "Ge2", "which": "the Ge whose bonds the defect changes most, or one of several such, which is on or near a site of its own, 2.4 Å from the nearest part of the defect", "neighbours_in_r²SCAN": "1 Ir at 2.38 Å and 3 Ge at 2.48 Å", "Bader_charge_in_r²SCAN_e": 0.19, "against": "the line of Ge in the perfect crystal", "note": "With the hole the lowest empty level lies only 0.10 eV in r²SCAN and 0.02 eV in PBEsol above the highest filled one, at this k-point, and the far atoms feel only part of the charge that they do of a hole in the perfect crystal (69% in PBEsol). So some charge may have fallen towards that hole, or another final state may lie close by, and this shift is less sure.", "shift_eV": {"r²SCAN": 0.11, "HSE06": 0.17, "PBEsol": 0.06}, "agreement_between_methods": "The three methods don't settle the sign, as at least one is within 0.1 eV of zero. They span 0.11 eV, or 97% of their mean size.", "parts_in_r²SCAN_eV": {"initial_state": 0.13, "screening": -0.02}, "alignment_and_images_included_in_r²SCAN_eV": 0.11, "reference_sites_in_r²SCAN": [{"neighbours": "4 Ge at 2.45 Å", "Bader_charge_e": 0.0}]}], "structure_in_r²SCAN": {"shape": "One Ir lies on a 4-fold site of Ge, with 4 Ge at 2.38 Å.", "largest_force_eV_per_Å": 0.02, "triplet_above_the_closed_shell_at_this_structure_and_k_point_eV": 0.45, "nearest_and_most_shifted_atoms": {"columns": "atom, x, y and z (Å from the defect's middle), Bader charge (e), and initial-state shift (eV; Ge 2p and Ir 4f) from its own site in the perfect crystal, or for one of the defect's own atoms from its reference. The initial-state shifts of Ge are rough here, with the d shell frozen, which has moved them by up to 0.6 eV, or more than their size", "rows": ["Ir1 0.000 0.000 0.000 -0.69 +0.79", "Ge2 -1.374 -1.375 1.370 +0.19 +0.13", "Ge3 -1.411 1.357 -1.359 +0.17 +0.06", "Ge4 1.359 1.359 1.410 +0.16 +0.06", "Ge5 1.355 -1.412 -1.361 +0.17 +0.06", "Ge6 2.800 2.800 0.009 -0.01 +0.15", "Ge7 -0.011 2.799 -2.803 -0.01 +0.15", "Ge8 2.800 -0.012 -2.802 -0.01 +0.15", "Ge9 -0.038 2.806 2.844 +0.00 +0.16", "Ge10 2.805 -2.846 0.035 +0.00 +0.16", "Ge11 2.807 -0.037 2.844 +0.00 +0.16", "Ge12 -2.846 2.805 0.035 +0.00 +0.16", "Ge13 -2.845 -0.037 -2.809 +0.00 +0.16", "Ge14 -0.039 -2.848 -2.809 +0.00 +0.16", "Ge15 -2.835 -0.004 2.833 +0.00 +0.15", "Ge16 -0.003 -2.836 2.833 +0.00 +0.15"]}, "references": {"Ir_Ge(-1)": "One Ir lies on a 4-fold site of Ge, with 4 Ge at 2.35 to 2.37 Å."}, "primitive_cell_Å": ["0.0000 2.8289 -2.8289", "-2.8285 -2.8288 0.0000", "0.0000 2.8289 2.8289"], "supercell_matrix": [[3, 6, 3], [3, 0, 3], [3, 0, -3]], "nearest_image_Å": 17}, "run_times": ["r²SCAN relaxation in VASP, with core levels and a triplet's single point, 2 runs (216 atoms): 1,162 to 1,867 s each on 16 vCPUs (AMD EPYC).", "r²SCAN relaxation of the perfect cell in VASP, with core levels (216 atoms): 403 s on 16 vCPUs (AMD EPYC).", "r²SCAN single point in VASP, and its Bader charges in critic2, 3 runs (216 atoms): 886 to 1,171 s each on 16 vCPUs (AMD EPYC).", "r²SCAN single points without a core hole and with each, in VASP, from a semilocal warm-up, 4 runs (216 atoms): 885 to 1,333 s each on 16 vCPUs (AMD EPYC).", "HSE06 single point without a core hole, in VASP, from a semilocal warm-up, 5 runs (216 atoms): 1,335 to 2,860 s each on 16 vCPUs (AMD EPYC, Intel Xeon).", "HSE06 single point with a core hole, in VASP, from a semilocal warm-up, 4 runs (216 atoms): 1,995 to 3,513 s each on 16 vCPUs (AMD EPYC).", "PBEsol single points without a core hole and with each, in VASP, from a semilocal warm-up, 4 runs (216 atoms): 379 to 1,491 s each on 16 vCPUs (AMD EPYC).", "PBEsol single point without a core hole, in VASP, from a semilocal warm-up (216 atoms): 180 s on 16 vCPUs (AMD EPYC)."]}